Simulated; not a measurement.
{"material": "amorphous Sn₅₁Ga₃₀Hf₁₉ oxide", "family": "amorphous oxide semiconductors", "design": {"base": "Sn", "second": "Hf", "second_percent": 19, "third": "Ga", "third_percent": 30, "fourth": null, "fourth_percent": 0}, "nominal_atomic_percent": {"Ga": 10.53, "Hf": 6.67, "O": 64.91, "Sn": 17.89}, "method": "One cell of this glass, which learned potentials quenched from the melt and DFT then relaxed. One cell's values scatter about the glass's. Springs kept the hot anions from pairing. So fast a quench leaves more disorder than a real glass has, and the composition may really crystallise or unmix. VASP then calculated the cells in r²SCAN+rVV10 at one k-point, without spin. A cell counts as relaxed if no force is over 0.15 eV/Å. A learned potential proposes how the ions follow a strain or a field, and directions in which it slides are pinned. That can leave one cell's modulus a fifth too high. The moduli are Voigt's averages, an upper bound. Neighbours are counted within 1.32 times the cation's usual distance to its three nearest anions, and their means are over the cations. The mean bond length averages each kind of bond's median. The formation energy is from the elements' crystals and molecules, whose runs had their own cutoff and k-meshes, with no correction. The electrons' responses are plain r²SCAN's. ε∞ is from our DFT code, by perturbation theory on a 3×3×3 mesh, with the cells as VASP had relaxed them. The ions' part of κ is VASP's, with Born charges from a finite field at one k-point. The spectrum is VASP's, of independent electrons on a 3×3×3 mesh, with the empty bands raised by HSE06's shift. Tauc's line is fitted where α is 30,000 to 200,000 per cm, and no gap is given where it ends well below the cells' lowest transitions. The index is at 633 nm, from our DFT code's ε∞, with that spectrum's dispersion.", "check_against_measurements": {"summary": "Against measurements on dense films and bulk glasses of oxides and oxynitrides, this method's mean error, and its root-mean-square error in a change, were: density 1% low and 5% (45 cases); Young's modulus 18% low and 21% (29 cases); index 1% high and 3% (34 cases); dielectric constant κ 3% low and 37% (76 cases); Tauc gap 13% low and 23% (31 cases, and 1 with no value). Over amorphous materials of all sorts, they were 1% high and 2% for 50 bond lengths, and 1% high and 13% for 53 coordination numbers. No formation energy or thermal conductivity was compared. Those cases had ε∞ from VASP's finite field at one k-point, so the index and κ with our DFT code's ε∞ haven't been compared with measurements.", "properties": {"density": {"bar": "met", "least_change_taken_as_resolved": "12%"}, "Young's modulus": {"bar": "missed, with an error in a change of 21% (23% among films), against a bar of 11% and 64% for predicting no change", "least_change_taken_as_resolved": "26%"}, "refractive index": {"bar": "missed, with an error in a change of 4.1% among films, against a bar of 3.5% and 19% for predicting no change", "least_change_taken_as_resolved": "7%"}, "dielectric constant κ": {"bar": "missed, with an error in a change of 37% (45% among films), against a bar of 15% and 90% for predicting no change", "least_change_taken_as_resolved": "57%"}, "mean bond length": {"bar": "missed, with an error in a change of 2.7% among films, against a bar of 2% and 22% for predicting no change", "least_change_taken_as_resolved": "4%"}, "mean coordination number": {"bar": "missed, with an error in a change of 13% (15% among films), against a bar of 10% and 69% for predicting no change", "least_change_taken_as_resolved": "17%"}}}, "atoms_in_the_cell": {"Ga": 10, "Hf": 7, "O": 65, "Sn": 18}, "density_g_per_cm3": 6.985, "youngs_modulus_gpa": 148.129, "mean_coordination": 5.743, "mean_bond_length_angstrom": 2.044, "formation_energy_ev_per_atom": -2.226, "static_dielectric_constant": 14.645, "refractive_index": 2.079, "tauc_gap_ev": 3.111, "bulk_modulus_gpa": 126.728, "shear_modulus_gpa": 56.746, "electronic_dielectric_constant": 4.166, "hse06_gap_between_levels_at_gamma_ev": 2.546, "failures": [], "structure_from_the_learned_potential": {"cubic_cell_side_angstrom": 10.691, "positions_angstrom": {"Ga": [[2.45, 2.876, 4.903], [0.898, 7.786, 2.214], [9.088, 6.784, 4.547], [2.08, 10.127, 7.776], [6.111, 1.59, 8.858], [5.416, 2.682, 6.276], [0.004, 5.904, 6.924], [4.376, 3.914, 2.29], [6.826, 4.923, 3.619], [5.696, 5.038, 9.115]], "Hf": [[7.324, 9.974, 6.105], [2.767, 2.971, 7.887], [4.861, 9.52, 8.726], [8.369, 3.957, 7.093], [6.461, 1.468, 3.509], [7.281, 2.768, 0.686], [9.07, 5.614, 1.417]], "O": [[8.863, 3.902, 0.047], [1.683, 5.17, 7.006], [9.764, 2.152, 8.104], [3.76, 3.485, 6.123], [1.108, 8.856, 0.712], [4.991, 0.034, 3.239], [4.55, 2.098, 7.969], [4.619, 8.179, 2.117], [3.093, 8.822, 4.54], [3.201, 4.08, 3.656], [7.793, 1.332, 9.926], [10.522, 4.072, 1.859], [0.197, 6.925, 5.306], [7.874, 0.29, 4.356], [6.585, 5.229, 7.396], [8.475, 9.232, 9.682], [8.183, 2.34, 2.552], [1.327, 6.12, 0.952], [1.372, 2.47, 6.48], [5.105, 5.673, 2.784], [2.2, 6.803, 9.246], [10.427, 1.153, 4.12], [5.721, 8.885, 5.457], [10.238, 7.386, 8.06], [8.74, 4.949, 3.553], [8.986, 5.63, 6.134], [6.971, 6.319, 9.845], [1.605, 3.761, 9.523], [7.008, 6.512, 4.593], [5.007, 0.435, 10.041], [7.621, 7.56, 1.658], [0.964, 10.366, 6.258], [2.875, 0.384, 1.317], [10.032, 6.887, 2.702], [7.538, 8.071, 7.241], [4.651, 5.751, 0.001], [2.895, 3.969, 1.191], [10.592, 1.308, 10.515], [2.93, 9.48, 9.435], [5.799, 8.793, 0.008], [4.262, 6.379, 5.599], [6.685, 0.326, 1.522], [2.126, 6.71, 3.278], [9.073, 0.009, 7.018], [3.836, 4.823, 8.544], [0.395, 9.812, 9.059], [6.281, 3.358, 4.507], [5.577, 2.634, 1.934], [0.824, 3.786, 4.225], [9.635, 6.863, 10.517], [4.833, 7.487, 7.978], [7.13, 4.898, 1.599], [6.432, 10.519, 7.898], [0.641, 9.202, 3.48], [2.025, 8.177, 7.071], [6.957, 2.57, 7.354], [9.762, 4.699, 8.362], [8.804, 8.698, 4.824], [5.775, 0.97, 5.483], [2.903, 1.176, 4.527], [9.186, 2.87, 5.588], [6.104, 3.387, 9.872], [9.347, 10.025, 1.625], [2.02, 1.16, 8.714], [3.816, 10.211, 7.07]], "Sn": [[10.457, 1.346, 6.197], [5.869, 6.859, 1.043], [9.327, 0.317, 9.041], [1.57, 4.815, 2.627], [8.398, 7.292, 8.881], [10.413, 3.231, 9.704], [2.713, 5.259, 10.374], [9.722, 3.108, 3.605], [3.112, 6.497, 7.386], [4.706, 10.325, 1.264], [0.603, 7.842, 9.767], [1.675, 0.134, 10.494], [9.52, 10.106, 3.548], [4.138, 10.466, 5.083], [7.68, 9.417, 0.827], [6.102, 6.972, 6.343], [1.207, 8.601, 5.298], [4.015, 7.194, 3.762]]}}, "structure_relaxed_by_dft": {"cubic_cell_side_angstrom": 10.679, "positions_angstrom": {"Ga": [[2.433, 2.895, 4.904], [0.91, 7.78, 2.196], [9.087, 6.763, 4.528], [2.077, 10.114, 7.768], [6.09, 1.576, 8.847], [5.404, 2.689, 6.277], [0.006, 5.887, 6.91], [4.374, 3.912, 2.287], [6.809, 4.921, 3.609], [5.692, 5.03, 9.109]], "Hf": [[7.32, 9.954, 6.098], [2.745, 2.972, 7.884], [4.86, 9.486, 8.733], [8.363, 3.949, 7.091], [6.464, 1.465, 3.519], [7.259, 2.738, 0.692], [9.035, 5.621, 1.395]], "O": [[8.834, 3.885, 0.07], [1.686, 5.141, 7.001], [9.745, 2.167, 8.105], [3.75, 3.508, 6.121], [1.105, 8.866, 0.7], [4.978, 0.055, 3.248], [4.528, 2.087, 7.956], [4.632, 8.201, 2.108], [3.086, 8.824, 4.536], [3.195, 4.091, 3.652], [7.774, 1.299, 9.924], [10.525, 4.08, 1.834], [0.216, 6.897, 5.286], [7.87, 0.271, 4.346], [6.576, 5.216, 7.383], [8.491, 9.205, 9.665], [8.172, 2.338, 2.552], [1.361, 6.134, 0.957], [1.35, 2.477, 6.48], [5.086, 5.689, 2.776], [2.196, 6.789, 9.229], [10.415, 1.164, 4.099], [5.72, 8.865, 5.432], [10.238, 7.387, 8.028], [8.729, 4.949, 3.533], [8.961, 5.625, 6.128], [6.994, 6.286, 9.85], [1.593, 3.764, 9.518], [6.991, 6.515, 4.576], [4.997, 0.423, 10.052], [7.629, 7.538, 1.654], [0.94, 10.351, 6.249], [2.864, 0.395, 1.329], [10.033, 6.867, 2.681], [7.527, 8.058, 7.237], [4.641, 5.762, 10.677], [2.893, 3.954, 1.18], [10.581, 1.311, 10.509], [2.927, 9.46, 9.445], [5.822, 8.76, 10.661], [4.255, 6.378, 5.594], [6.689, 0.32, 1.539], [2.146, 6.718, 3.279], [9.048, 0.023, 7.008], [3.829, 4.804, 8.543], [0.393, 9.815, 9.032], [6.265, 3.354, 4.505], [5.561, 2.608, 1.936], [0.811, 3.81, 4.224], [9.656, 6.841, 10.494], [4.832, 7.465, 7.979], [7.097, 4.886, 1.603], [6.422, 10.485, 7.903], [0.649, 9.195, 3.468], [2.022, 8.16, 7.062], [6.956, 2.562, 7.359], [9.731, 4.717, 8.382], [8.812, 8.68, 4.824], [5.784, 0.964, 5.486], [2.884, 1.181, 4.548], [9.167, 2.874, 5.572], [6.092, 3.376, 9.872], [9.346, 10.005, 1.613], [2.02, 1.166, 8.711], [3.819, 10.18, 7.07]], "Sn": [[10.434, 1.35, 6.18], [5.868, 6.852, 1.041], [9.315, 0.32, 9.031], [1.571, 4.829, 2.622], [8.407, 7.258, 8.856], [10.392, 3.24, 9.716], [2.713, 5.253, 10.364], [9.715, 3.118, 3.588], [3.109, 6.48, 7.371], [4.697, 10.328, 1.28], [0.614, 7.853, 9.735], [1.67, 0.137, 10.489], [9.522, 10.093, 3.537], [4.126, 10.463, 5.091], [7.678, 9.403, 0.813], [6.097, 6.96, 6.331], [1.203, 8.589, 5.29], [4.03, 7.214, 3.762]]}}, "run_times": ["r²SCAN response to a field in our DFT code, 4 runs (100 to 102 atoms): 32 to 34 s each on one H100."]}